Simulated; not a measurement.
{"formula": "SrAlON", "space_group": "Pca2_1", "property": "Pockels effect", "method": {"name": "r²SCAN perturbation theory for χ⁽²⁾, the Raman tensors, the Born charges and the vibrations at Γ, in a clamped cell at 0 K and at low optical frequency", "program": "The DFT code for χ⁽²⁾, the Raman tensors and the refractive indices for the vibrations, the Born charges and the clamped permittivity for the crystal's structure, with our own scripts for combining those by Veithen, Gonze and Ghosez's formula", "known_error": "In our tests on ten bulk crystals with gaps over 1.5 eV in r²SCAN, a main entry was typically 16% from the measured one and 0.6 to 1.3 times it, but three or four times off against films of AlN and GaN, and other entries were rougher."}, "notes": ["r is in Voigt's notation, with x, y and z along a, b and c. Symmetry gives the entries that aren't listed, and all change sign in the inverted crystal.", "Each largest value is over all polarisations of the light and directions of the field. The field's sense, which isn't given, is the one that makes r positive, and its parts' signs follow that.", "A field E changes the refractive index n by −n³rE/2.", "The remaining notes are on the crystal's structure and ground state.", "The gap in r²SCAN is typically 20 to 30% too narrow, by our tests."], "values": {"largest_r_pm_per_V": 1.58, "largest_n3r_pm_per_V": 11.8, "largest_n3r_over_the_permittivity_along_the_field_pm_per_V": 0.89, "of_the_largest_r": {"light_polarised": "along c", "field": "along c", "electrons_part_pm_per_V": 1.0, "ions_part_pm_per_V": 0.59, "clamped_permittivity_along_the_field": 13.9, "vibrations_that_give_most": [{"frequency_cm-1": 138, "part_pm_per_V": 0.38, "kinetic_energy": "55% on Sr, 20% on Al and 17% on N"}, {"frequency_cm-1": 331, "part_pm_per_V": 0.36, "kinetic_energy": "43% on Al, 27% on O and 26% on N"}, {"frequency_cm-1": 152, "part_pm_per_V": 0.18, "kinetic_energy": "53% on Sr, 26% on O and 14% on N"}]}, "of_the_largest_n3r_over_the_permittivity": {"light_polarised": "at θ = 30° from z and φ = 90° from x", "field": "at θ = 57° from z and φ = −90° from x", "refractive_index": 1.964, "r_pm_per_V": 1.41, "electrons_part_pm_per_V": 0.62, "ions_part_pm_per_V": 0.79, "clamped_permittivity_along_the_field": 12.0, "vibrations_that_give_most": [{"frequency_cm-1": 240, "part_pm_per_V": 0.52, "kinetic_energy": "37% on O, 29% on Sr, 17% on Al and 16% on N"}, {"frequency_cm-1": 331, "part_pm_per_V": 0.2, "kinetic_energy": "43% on Al, 27% on O and 26% on N"}]}, "r_pm_per_V": {"r33": -1.58, "r42": 1.2, "r23": 0.77, "r51": -0.51, "r13": -0.2}, "electrons_parts_pm_per_V": {"r33": -1.0, "r42": 0.36, "r23": 0.35, "r51": 0.24, "r13": 0.24}, "ions_parts_pm_per_V": {"r33": -0.59, "r42": 0.84, "r23": 0.42, "r51": -0.75, "r13": -0.45}, "refractive_indices_for_light_polarised": {"along a": 1.95, "along b": 1.997, "along c": 1.954}}, "structure": {"cell": {"a": 5.831, "b": 7.338, "c": 5.32}, "sites": [["Sr", "4a", 0.0543, 0.1718, 0], ["Al", "4a", 0.086, 0.593, 0.0047], ["O", "4a", 0.0012, 0.1638, 0.4882], ["N", "4a", 0.1367, 0.5443, 0.3428]], "relaxed_in": "r²SCAN", "starting_structure": "a calculated one from the Open Quantum Materials Database"}, "ground_state": {"method": "r²SCAN", "program": "dft", "energy_above_hull_meV_per_atom": 89, "magnetic_order": "none"}, "notes_on_the_results": {"notes": ["The electrons' response keeps r²SCAN's own gap, which is about 2.7 eV on its k-mesh, though a mesh can miss the band edges. The cell is clamped, as above its acoustic resonances, so the part that a piezoelectric strain adds is left out.", "The product n³r is largest for about the same light and field as r.", "The structure was relaxed with older ones. The vibrations and the Born charges have the older ones too."]}, "run_times": {"this_property": ["r²SCAN DFPT Γ-point phonons, permittivity and Born charges with their ground state (16 atoms, 72 k-points, further k-points of its own for the field's response): 52 s on 16 vCPUs (Intel Xeon).", "r²SCAN DFPT Raman tensors and χ⁽²⁾ with their ground state (16 atoms, 60 k-points, further k-points of its own for the field's response): 2.0 min on 16 vCPUs (Intel Xeon).", "Together these used 46 vCPU-minutes."]}}